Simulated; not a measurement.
{"formula": "PtOF2", "space_group": "Pca2_1", "property": "relaxed structure and formation energy", "method": {"name": "r²SCAN+rVV10", "program": "our DFT code", "known_error": "On layered crystals in our tests, it missed measured formation enthalpies by 0.08 eV per atom and volumes by 1.9% on average; but in 131 F-rich crystals, r²SCAN+rVV10, mostly without a U, made every volume smaller than the measured one, by 6% on average. Its competing phases and elements may have used any of our builds. Put on one zero, their energies agreed within 0.13 meV per atom in nine of ten, but about one magnetic run in fifty ended in another state."}, "notes": ["A learned potential took the relaxation's first steps, and DFT finished it. No distortion of lower symmetry was looked for, except any that an order of spins or orbitals brings, so the crystal may be unstable against one.", "The values with spin–orbit coupling rest on a further run, with no atom moved. All the others leave it out. In our tests on six compounds, our DFT code and VASP differed by 0.01 eV per atom on average in the coupling's effect on the formation energy.", "The hull is built from a list of measured and predicted phases of these elements, in the same method. Most of those were relaxed by a learned potential and then loosely by DFT, which in a few left the potential's cell as it was.", "In our tests the cohesive energies of 22 transition metals missed by 0.4 eV per atom on average, and a compound carries its elements' errors in proportion.", "A label such as F1 counts that element's sites, in the structure's order.", "The formation energy is relative to fcc Pt, O₂ molecules and F₂ molecules.", "Our list of phases has no other structure of this formula, so none was compared.", "With spin–orbit coupling a gap in r²SCAN+rVV10 is usually too narrow, so it needn't be nearer the real one than the gap without."], "caution": "Some of these results are doubtful; see the notes after them.", "values": {"formation_energy_eV_per_atom": -1.123, "energy_above_hull_meV_per_atom": 40, "cohesive_energy_eV_per_atom": 3.81, "band_gap_eV": 1.02, "gap_is_direct": false, "least_direct_gap_eV": 1.06, "density_g_per_cm3": 9.15, "volume_Å3_per_atom": 11.3, "magnetic_order": "none", "formation_energy_with_spin_orbit_eV_per_atom": -1.149, "band_gap_with_spin_orbit_eV": 0.84, "least_direct_gap_with_spin_orbit_eV": 1.02, "dimensions_of_bonding": 2, "is_polar": true, "nearest_neighbours_Å": {"Pt–F": 1.89, "Pt–O": 1.97}, "neighbours": {"Pt": "3 F (1 at 1.89, 1 at 2.00 and 1 at 2.02 Å) and 3 O (1 at 1.97, 1 at 1.98 and 1 at 2.04 Å) [PtF₃O₃ octahedron, angles 81 to 101°]", "O": "3 Pt (1 at 1.97, 1 at 1.98 and 1 at 2.04 Å)", "F1": "1 Pt at 1.89 Å", "F2": "2 Pt at 2.00 and 2.02 Å (122° apart)"}, "shortest_distances_of_other_pairs_Å": {"Pt–Pt": 3.43}, "lowest_mixture_of_other_formulas": [{"formula": "PtF4", "space_group": "Fdd2", "share_of_atoms": 0.625, "formation_energy_eV_per_atom": -1.458, "structure_is_from": "the Materials Project"}, {"formula": "PtO2", "space_group": "Pnnm", "share_of_atoms": 0.375, "formation_energy_eV_per_atom": -0.671, "structure_is_from": "the Materials Project"}], "energy_above_that_mixture_meV_per_atom": 40}, "structure": {"cell": {"a": 4.895, "b": 7.478, "c": 4.938}, "sites": [["Pt", "4a", 0.007, 0.1625, 0], ["O", "4a", 0.1461, 0.0721, 0.3508], ["F", "4a", 0.1541, 0.3816, 0.1218], ["F", "4a", 0.1644, 0.7339, 0.1675]], "relaxed_in": "r²SCAN+rVV10", "before_relaxation": {"source": "a calculated one from the Open Quantum Materials Database", "space_group": "Pca2_1", "cell": {"a": 4.905, "b": 7.231, "c": 4.991}, "sites": [["Pt", "4a", 0.0077, 0.1665, 0], ["O", "4a", 0.1362, 0.0797, 0.359], ["F", "4a", 0.1586, 0.3956, 0.1219], ["F", "4a", 0.1639, 0.7255, 0.1689]]}}, "notes_on_the_results": {"notes": ["In a separate calculation of its elastic constants at 0 K, a strain lowered the structure's energy, so it came out mechanically unstable. These values are for it undistorted.", "Through its 3 O and 3 F, Pt shares corners with 8 Pt (Pt–O/F–Pt 118 to 122°).", "The strongest bonds, judged by their lengths, form layers, and the shortest contact between those is F–F at 2.64 Å.", "No moments survive from a start with parallel spins.", "The band gap is indirect, from the zone-boundary point k = (0, 0.5, 0) to Γ. The least direct gap lies at Γ. Here k is in the reciprocal axes of the conventional cell.", "In our tests on compounds of Rh, Ir, Pd, Pt or Au with oxygen or a halogen, so narrow a gap in r²SCAN+rVV10 was typically 45 to 65% narrower than HSE06's, which may itself be too wide."]}, "run_times": {"relaxation_and_ground_state": ["The learned potential PET-MAD, first guess at the structure, which DFT may not use (16 atoms): 10 s on 4 vCPUs (Intel Xeon).", "Our DFT code, r²SCAN+rVV10 single point, 2 runs (16 atoms): 8 s (36 k-points) and 22 s (75 k-points, spin-polarised) on 4 vCPUs (AMD EPYC).", "Our DFT code, r²SCAN+rVV10 relaxation, 2 runs (16 atoms): 9 s (216 k-points, 2 steps) and 19 s (100 k-points, 8 steps) on 16 vCPUs (AMD EPYC).", "Our DFT code, r²SCAN+rVV10 single point with band energies (16 atoms, 75 k-points, bands at 95 k-points): 13 s on 16 vCPUs (AMD EPYC).", "Our DFT code, r²SCAN+rVV10 single point with band energies (16 atoms, 75 k-points, bands at 22 k-points): 15 s on 4 vCPUs (AMD EPYC).", "Our DFT code, r²SCAN+rVV10+SOC single point with band energies, 2 runs (16 atoms, 36 k-points): 11 s (with a search for the band edges over many further k-points) and 12 s (bands at 14 k-points) on 16 vCPUs (AMD EPYC).", "Together these used 21 vCPU-minutes."]}}